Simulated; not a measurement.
{"title": "Si₂H₅* → SiH₂* + SiH₃*, at neighbouring atoms of two dimers in one row (Ge–Si₂H₅ and Ge–H) on Ge(001)-2×1", "sort": "decomposition of an adsorbed fragment", "process": "epitaxy on Ge from the vapour, or its doping, pretreatment or contamination", "equation": "Si₂H₅* → SiH₂* + SiH₃*", "surface": "Ge(001)-2×1: rows of dimers, eight to a cell. It is clean but for the reacting site. The site is neighbouring atoms of two dimers in one row (Ge and Ge), of which the first bears Si₂H₅ and the second H. In the equation, * marks a group on the surface.", "series": [{"series": "decomposition of an adsorbed fragment, as the site changes (reaction: Si₂H₅* → SiH₂* + SiH₃*; crystal: Ge; face: (001)-2×1; cover of the other sites: none; other atom's group: H)", "what_changes": "the site", "here": "at neighbouring atoms of two dimers in one row (Ge–Si₂H₅ and Ge–H)"}, {"series": "decomposition of an adsorbed fragment, as the reaction changes (crystal: Ge; face: (001)-2×1; cover of the other sites: none; site: neighbouring atoms of two dimers in one row; other atom's group: H)", "what_changes": "the reaction", "here": "Si₂H₅* → SiH₂* + SiH₃*, at neighbouring atoms of two dimers in one row (Ge–Si₂H₅ and Ge–H)"}, {"series": "decomposition of an adsorbed fragment, as the crystal changes (reaction: Si₂H₅* → SiH₂* + SiH₃*; face: (001)-2×1; cover of the other sites: none; site: neighbouring atoms of two dimers in one row; other atom's group: H)", "what_changes": "the crystal", "here": "Ge, at neighbouring atoms of two dimers in one row (Ge–Si₂H₅ and Ge–H)"}], "method": {"slab": "The slab has 7 atomic layers, and was built at the bulk's r²SCAN+rVV10 lattice constants. Its lowest two layers are held, as is the underside's ending of H. The top's reconstruction and cover were chosen, and weren't tested against others. For this record DFT relaxed all but the 64 held atoms of the slab's 152 (Ge₁₁₂Si₂H₃₈), in a periodic cell of 16.00 by 16.00 Å at 90° (2.56 nm²) that is 25 Å high.", "dft": "Plane-wave PAW DFT in our DFT code, with a cutoff of 510 eV (around which the plane waves fade out), the single k-point (0.25, 0.25), Gaussian smearing of 0.02 eV and a dipole correction. Structures were converged on r²SCAN+rVV10's own forces, to 0.03 eV/Å unless a doubt says otherwise, by our optimiser, in which a learned potential only chooses the next point. Each energy is then a single point with a search for lower electronic states, magnetic ones included. The values in HSE06-D3(BJ), rev-vdW-DF2 and RPBE are such single points on r²SCAN+rVV10's structures, and not those methods' own minima or saddles. RPBE has no dispersion term, so can put a state that dispersion binds, as it does a large adsorbed molecule, far too high. The values on a finer k-mesh are single points on the same structures. VASP 6.6.1 repeated r²SCAN+rVV10's single points, with its own PAW datasets and a cutoff of 600 eV.", "search": "Paths were searched with the potential PET-MAD (PET-MAD-S 1.6, learned from r²SCAN without spin), with D3(BJ) added. From 5 choices of reacting atoms it relaxed 98 poses with the bonds half made, tried to climb from 16 of them to saddles, and drove the bonds from 10 other starts, and found 11 paths, repeats included. The choices were of these sorts: the group's SiH₃ moves to a surface Ge atom that is bonded to its site, and its Si atom bonds to a surface Ge atom that is bonded to its site; the group's SiH₃ moves to a surface Ge atom that is bonded to its site, and its Si atom bonds to a surface Ge atom that is two bonds from its site; the group's SiH₃ moves to a surface Ge atom that is two bonds from its site, and its Si atom bonds to a surface Ge atom that is bonded to its site; the group's SiH₃ moves to a surface Ge atom that is three or more bonds from its site, and its Si atom bonds to a surface Ge atom that is bonded to its site; the group's SiH₃ moves to a surface Ge atom that is three or more bonds from its site, and its Si atom bonds to a surface Ge atom that is two bonds from its site. 3 of the lowest paths were then tried in DFT. The record gives one that runs downhill from the gas if there is one, and otherwise the lowest, preferring those without side reactions. Each saddle has a negative curvature in DFT, and was followed down on both sides. A lower path, or another reaction altogether, may exist.", "zero_point_terms": "They are harmonic, from the vibrations of 13 atoms at and around the reacting bonds, with all the others held. Each is for r²SCAN+rVV10's own states, and needn't suit a method whose value is between others.", "warnings": "The optimiser's points go through the program's interface for dynamics, which can warn of a trajectory's energy whenever the search jumps to an unrelated structure. A real change of electronic state at a given structure shows against its single point, and is then listed as a doubt."}, "known_errors": ["This sort of step missed our check against measurements. Against a barrier that we estimated from the measured lifetime of SiH₃ on Si(001) and an assumed prefactor, with zero-point terms added and the lowest of our mechanisms, r²SCAN+rVV10 was 0.34 eV too low (36% of its size). On the same structures the error was 0.34 eV (37%) in HSE06-D3(BJ), 0.53 eV (56%) in rev-vdW-DF2, 0.40 eV (43%) in RPBE.", "In 94 random steps of this kind, a second search with two to four times the tries found a path more than 0.1 eV lower, or one with no barrier, in 6, where barriers averaged 1.0 eV. Six slower ones hadn't ended, and neither search can find a mechanism that wasn't among its routes.", "On our structures, mostly of non-metals, VASP's single points repeated 133 of r²SCAN+rVV10's barriers to 0.008 eV on average (1% of their mean size), and 159 reaction energies to 0.012 eV (1%). A finer k-mesh moved such values by under 0.01 eV on average (under 1%), and by 0.17 eV at most.", "Energies are electronic ones, extrapolated to no smearing, with no zero-point, thermal or entropy terms and no spin–orbit coupling. They hold for this slab and coverage, and the slab's size wasn't varied for this case."], "doubts": ["Some of these results are doubtful; see the notes after them."], "reacting_bonds": {"site_and_mechanism": "the group's SiH₃ moves to a surface Ge atom that is bonded to its site, and its Si atom bonds to a surface Ge atom that is bonded to its site", "bonds_to_form": ["Si147–Ge12", "Si146–Ge12"], "bonds_to_break": ["Si146–Si147"], "bonds_free_to_break_or_stay": ["Ge11–Ge12"]}, "outcome": "One saddle was found on the path.", "values": [{"quantity": "barrier", "definition": "The energy of the saddle less that of the surface before the step. The path itself starts 0.06 eV above the latter, and no barrier between those two was calculated.", "eV": {"r²SCAN+rVV10": 0.51, "HSE06-D3(BJ)": 0.52, "rev-vdW-DF2": 0.52, "RPBE": 0.62, "r²SCAN+rVV10 on a finer k-mesh": 0.51, "r²SCAN+rVV10 in VASP": 0.51}, "agreement": "The slab's 3 methods with dispersion span 0.01 eV, or 2% of r²SCAN+rVV10's value.", "zero_point_term_to_add_eV": {"r²SCAN+rVV10": -0.01}}, {"quantity": "reverse barrier", "definition": "The energy of the saddle less that of the path's end.", "eV": {"r²SCAN+rVV10": 0.5, "HSE06-D3(BJ)": 0.51, "rev-vdW-DF2": 0.47, "RPBE": 0.37, "r²SCAN+rVV10 on a finer k-mesh": 0.5, "r²SCAN+rVV10 in VASP": 0.5}, "agreement": "The slab's 3 methods with dispersion span 0.04 eV, or 8% of r²SCAN+rVV10's value.", "zero_point_term_to_add_eV": {"r²SCAN+rVV10": -0.02}}, {"quantity": "reaction energy", "definition": "The energy of the path's end less that of the surface before the step. It's negative where the step releases energy. The product is the minimum in which this path ends, and may not be the lowest.", "eV": {"r²SCAN+rVV10": 0.01, "HSE06-D3(BJ)": 0.01, "rev-vdW-DF2": 0.05, "RPBE": 0.25, "r²SCAN+rVV10 on a finer k-mesh": 0.01, "r²SCAN+rVV10 in VASP": 0.01}, "agreement": "The slab's 3 methods with dispersion agree on the sign, and span 0.04 eV.", "zero_point_term_to_add_eV": {"r²SCAN+rVV10": 0.01}}, {"quantity": "reaction energy to the lowest product found", "definition": "The same equation's energy, to the lowest product of a separate search over sites and conformers, which a learned potential proposed and DFT relaxed. No path to that product was calculated. This case's series take this value. Its route or site, before it relaxed: the group's SiH₃ moves to a surface Ge atom that is bonded to its site, and its Si atom bonds to a surface Ge atom that is two bonds from its site. In it Ge7 is bonded to Ge23, Si146, Ge8 and Ge19; Ge12 is bonded to Si147, Ge24, Ge28 and Ge11; Si146 is bonded to H151, H152, Ge11 and Ge7; Si147 is bonded to H149, H150, H148 and Ge12.", "eV": {"r²SCAN+rVV10": -0.33, "HSE06-D3(BJ)": -0.25, "rev-vdW-DF2": 0.04, "RPBE": 0.06, "r²SCAN+rVV10 on a finer k-mesh": -0.33}, "agreement": "The slab's 3 methods with dispersion disagree on the sign, and span 0.37 eV, or 112% of r²SCAN+rVV10's value. RPBE, without dispersion, has the opposite sign to r²SCAN+rVV10."}], "rate_constants": {"about": "log₁₀ of rates in s⁻¹ over one saddle at one site, by harmonic transition-state theory. Each takes its method's energies, and r²SCAN+rVV10's quantum vibrations of the atoms that the zero-point terms cover, with those under 50 cm⁻¹ raised to that. The spread is that of the methods with dispersion. It isn't the whole error, since tunnelling, other paths, anharmonic motion and the other atoms' entropy are left out. None is given where a barrier is too low for the theory, or from a molecule that the method binds by under 3kT. They haven't been checked against measurements, and aren't rates of growth or etching.", "tables": [{"of": "From the surface before the step over the saddle.", "rates": [{"celsius": 300, "log10_per_second": {"r²SCAN+rVV10": 8.3, "HSE06-D3(BJ)": 8.2, "rev-vdW-DF2": 8.2, "RPBE": 7.3}, "spread_in_decades": 0.1}, {"celsius": 400, "log10_per_second": {"r²SCAN+rVV10": 9.0, "HSE06-D3(BJ)": 8.9, "rev-vdW-DF2": 8.9, "RPBE": 8.1}, "spread_in_decades": 0.1}, {"celsius": 500, "log10_per_second": {"r²SCAN+rVV10": 9.5, "HSE06-D3(BJ)": 9.4, "rev-vdW-DF2": 9.4, "RPBE": 8.8}, "spread_in_decades": 0.1}]}, {"of": "Backwards from the path's end over the saddle.", "rates": [{"celsius": 300, "log10_per_second": {"r²SCAN+rVV10": 8.6, "HSE06-D3(BJ)": 8.5, "rev-vdW-DF2": 8.9, "RPBE": 9.8}, "spread_in_decades": 0.4}, {"celsius": 400, "log10_per_second": {"r²SCAN+rVV10": 9.3, "HSE06-D3(BJ)": 9.2, "rev-vdW-DF2": 9.5, "RPBE": 10.2}, "spread_in_decades": 0.3}, {"celsius": 500, "log10_per_second": {"r²SCAN+rVV10": 9.8, "HSE06-D3(BJ)": 9.7, "rev-vdW-DF2": 10.0, "RPBE": 10.6}, "spread_in_decades": 0.3}]}]}, "notes": ["HSE06-D3(BJ)'s values are less sure, since the program warned of the surface before the step (dispersion reference change)."], "states": {"about": "All of these are r²SCAN+rVV10's, unless a key names another method. An atom's number is its place in the cell, and a bonded neighbour is any atom within about 1.3 times the sum of the covalent radii, which at a saddle can be a mere contact. Energies count from the surface before the step, with any arriving gas far away. An imaginary wavenumber is from DFT's curvature along a direction that the optimiser's model gave, so its size is a lower limit. Stiff vibrations are the harmonic ones above 1300 cm⁻¹, of the atoms around the reacting bonds alone. Bader's charges are left out where their basins were doubtful, and on a slab with covalent bonds between like atoms, where their signs can mislead. Löwdin's are on another scale, and are too positive by the electrons that their orbitals miss, as their mean shows. A slab's gap and edges are those of the whole thin slab at its k-points, surface states and underside included, so they aren't the material's own. Those points omit Γ, so they can overstate even the slab's gap, and serve only to compare states. The dipole is the whole cell's, and is positive where its positive end is on top.", "in_order": [{"state": "the surface before the step", "is": "a minimum", "energy_eV": 0.0, "lengths_Å": {"Si147–Ge12": 5.09, "Si146–Ge12": 4.2, "Si146–Si147": 2.35, "Ge11–Ge12": 2.51}, "stiff_vibrations_per_cm": [1859, 2182, 2200, 2211, 2236], "bonded_neighbours_Å": {"Ge11": "Si146 2.38, Ge23 2.45, Ge27 2.46, Ge12 2.51", "Ge12": "Ge28 2.43, Ge24 2.43, Ge11 2.51", "Si146": "H151 1.49, H152 1.49, Si147 2.35, Ge11 2.38", "Si147": "H150 1.48, H148 1.48, H149 1.54, Si146 2.35"}, "loewdin_charges_e": {"Ge11": -0.03, "Ge12": 0.18, "Si146": 0.29, "Si147": 0.46, "mean of all atoms": 0.03}, "gap_eV": {"r²SCAN+rVV10": 0.74, "HSE06-D3(BJ)": 1.08}, "band_edges_from_the_vacuum_eV": {"r²SCAN+rVV10": {"highest_filled": -4.97, "lowest_empty": -4.23}, "HSE06-D3(BJ)": {"highest_filled": -5.07, "lowest_empty": -4.0}}, "dipole_e_Å": 0.14}, {"state": "the path's start", "is": "a minimum", "energy_eV": 0.06, "lengths_Å": {"Si147–Ge12": 3.28, "Si146–Ge12": 3.76, "Si146–Si147": 2.33, "Ge11–Ge12": 2.52}}, {"state": "the saddle", "is": "a saddle", "energy_eV": 0.51, "lengths_Å": {"Si147–Ge12": 2.78, "Si146–Ge12": 2.75, "Si146–Si147": 2.52, "Ge11–Ge12": 2.52}, "angles_deg": {"Si146–Si147–Ge12": 62, "Ge11–Ge12–Si147": 107, "Si147–Si146–Ge12": 63, "Ge11–Ge12–Si146": 53}, "imaginary_wavenumber_per_cm": 77, "stiff_vibrations_per_cm": [2158, 2179, 2209, 2214, 2235], "bonded_neighbours_Å": {"Ge11": "Si146 2.36, Ge23 2.45, Ge27 2.46, Ge12 2.52", "Ge12": "Ge28 2.47, Ge24 2.47, Ge11 2.52, Si146 2.75, Si147 2.78", "Si146": "H151 1.49, H152 1.49, Ge11 2.36, Ge12 2.75, Si147 2.52", "Si147": "H149 1.48, H150 1.48, H148 1.49, Si146 2.52, Ge12 2.78"}, "loewdin_charges_e": {"Ge11": -0.05, "Ge12": 0.09, "Si146": 0.38, "Si147": 0.41, "mean of all atoms": 0.03}, "gap_eV": {"r²SCAN+rVV10": 0.75, "HSE06-D3(BJ)": 1.09}, "dipole_e_Å": 0.09}, {"state": "the path's end", "is": "a minimum", "energy_eV": 0.01, "lengths_Å": {"Si147–Ge12": 2.41, "Si146–Ge12": 2.41, "Si146–Si147": 3.49, "Ge11–Ge12": 3.64}, "stiff_vibrations_per_cm": [2187, 2192, 2204, 2206, 2218], "bonded_neighbours_Å": {"Ge11": "Si146 2.33, Ge23 2.40, Ge27 2.41", "Ge12": "Si147 2.41, Si146 2.41, Ge24 2.45, Ge28 2.46", "Si146": "H151 1.49, H152 1.49, Ge11 2.33, Ge12 2.41", "Si147": "H150 1.48, H149 1.48, H148 1.49, Ge12 2.41"}, "loewdin_charges_e": {"Ge11": 0.16, "Ge12": -0.08, "Si146": 0.33, "Si147": 0.43, "mean of all atoms": 0.03}, "gap_eV": {"r²SCAN+rVV10": 0.62, "HSE06-D3(BJ)": 0.92}, "dipole_e_Å": -0.06}]}, "structures": {"about": "Positions in Å of the reacting groups and the atoms that hold them, with the vacuum along +z. The slab is periodic in its plane, so two bonded atoms may be printed a cell apart. The minima and saddles are r²SCAN+rVV10's.", "the path's start": "Ge11 8.72 8.00 15.25; Ge12 11.21 8.02 14.90; Ge23 8.07 5.98 14.03; Ge24 11.91 5.83 14.08; Ge27 8.10 10.08 14.09; Ge28 11.90 10.22 14.11; Si146 8.61 7.77 17.62; Si147 10.81 8.38 18.14; H148 11.48 7.80 19.34; H149 11.62 7.86 16.94; H150 10.99 9.85 18.10; H151 7.62 8.65 18.30; H152 8.36 6.35 17.98", "the saddle": "Ge11 8.71 8.01 15.21; Ge12 11.20 8.01 14.88; Ge23 8.10 5.94 14.04; Ge24 11.89 5.79 14.07; Ge27 8.12 10.11 14.06; Ge28 11.87 10.25 14.08; Si146 9.84 8.02 17.27; Si147 12.37 7.98 17.40; H148 12.14 8.08 18.87; H149 13.04 6.69 17.15; H150 13.19 9.14 17.00; H151 9.68 9.27 18.05; H152 9.68 6.81 18.12", "the path's end": "Ge11 8.32 8.02 15.15; Ge12 11.96 8.01 15.41; Ge23 8.03 5.93 14.01; Ge24 11.95 5.91 14.15; Ge27 8.05 10.13 14.03; Ge28 11.93 10.14 14.17; Si146 9.98 8.00 16.79; Si147 13.44 7.99 17.30; H148 12.61 8.00 18.54; H149 14.27 6.76 17.31; H150 14.30 9.20 17.32; H151 9.93 9.22 17.64; H152 9.94 6.78 17.64"}, "notes_on_the_results": {"doubts": ["A further relaxation, which began with an unpaired electron on each lone dangling bond, lowered the lowest product by 0.09 eV in r²SCAN+rVV10, and the values use that form. The way to it wasn't calculated, and any other state with two such bonds may be too high by about as much."]}, "run_times": ["relaxations with the learned potential PET-MAD and D3(BJ) (152 atoms): 159 s on 8 vCPUs (Intel Xeon).", "r²SCAN+rVV10 relaxation in our DFT code, with the learned potential PET-MAD choosing the steps, 13 runs (152 to 154 atoms): 117 to 956 s each on 16 vCPUs (AMD EPYC, Intel Xeon).", "r²SCAN+rVV10 single point in our DFT code, with a search for lower electronic states, 13 runs (152 atoms): 281 to 1,637 s each on 16 vCPUs (AMD EPYC, AMD EPYC 9755, Intel Xeon, Intel Xeon 6975P-C, Intel Xeon Platinum 8124M).", "search for the step's paths with the learned potential PET-MAD and D3(BJ) (152 atoms): 3,867 s on 16 vCPUs (AMD EPYC).", "r²SCAN+rVV10 search for saddles and their ends in our DFT code, with the learned potential PET-MAD choosing the steps (152 atoms): 5,660 s on 16 vCPUs (Intel Xeon).", "rev-vdW-DF2 single point in our DFT code, with a search for lower electronic states, 2 runs (152 atoms): 172 to 754 s each on 16 vCPUs (AMD EPYC, Intel Xeon 6975P-C).", "RPBE single point in our DFT code, with a search for lower electronic states, 2 runs (152 atoms): 246 to 616 s each on 16 vCPUs (AMD EPYC 9755, Intel Xeon).", "HSE06-D3(BJ) single point in our DFT code, with a search for lower electronic states, 2 runs (152 atoms): 38 s each on one H100.", "r²SCAN+rVV10 single point in our DFT code, with a search for lower electronic states, 2 runs (152 atoms): 766 to 862 s each on 60 vCPUs (AMD EPYC).", "rev-vdW-DF2 single points on 2 structures in our DFT code, with a search for lower electronic states (152 atoms): 377 s on 16 vCPUs (Intel Xeon).", "RPBE single points on 2 structures in our DFT code, with a search for lower electronic states (152 atoms): 1,117 s on 16 vCPUs (Intel Xeon).", "HSE06-D3(BJ) single points on 2 structures in our DFT code, with a search for lower electronic states (152 atoms): 75 s on one H100.", "r²SCAN+rVV10 single points on 2 structures in our DFT code, with a search for lower electronic states (152 atoms): 2,411 s on 60 vCPUs (Intel Xeon).", "r²SCAN+rVV10 force constants by finite differences in our DFT code, 3 runs (152 atoms): 2,430 to 3,236 s each on 16 vCPUs (AMD EPYC, Intel Xeon 6975P-C).", "search for the lowest product with the learned potential PET-MAD and D3(BJ) (152 atoms): 409 s on 16 vCPUs (AMD EPYC)."]}